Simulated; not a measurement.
{"material": "amorphous ZrO₂", "defect": "Ta in place of Zr", "method": "These results are calculated by density functional theory, in the hybrid HSE06 unless a key names another functional. The film is modelled by 6 periodic cells, with no surface, which were chosen from 12 for a low energy and a wide gap. First the learned potential PET-MAD-S 1.6 quenched them from the melt at about 70 K/ps, with springs to keep hot anions from pairing. r²SCAN then aged each by keeping whichever of over 100 local disturbances lowered it, and r²SCAN+rVV10 relaxed it to zero stress. Plain r²SCAN then relaxed its atoms once more. Each site is a random Zr atom of a cell. The film only relaxes about the defect, and isn't melted or annealed with it, so an impurity that was there during growth may be bonded otherwise. Our plane-wave PAW DFT code relaxed each charge at fixed volume and spin, first in r²SCAN (500 eV) from distorted starts and from the neighbouring charges' structures, and then in HSE06 (450 eV) from the best of those, at Γ. Spin–orbit coupling and zero-point motion are left out. Charged cells have Kumagai and Oba's correction, and vertical levels that of Gake et al., both in our own code, with the film's dielectric constants from perturbation theory in r²SCAN, at Γ in one to three of its cells.", "known_error": "In our tests, mostly on vacancies, H and main-group guests in oxides and nitrides, a site's thermodynamic level in HSE06 moved by 0.05 eV in VASP at the same structures (root mean square), by 0.2 in a cell four times as large, and by 0.2 with 60% more starts, which moved a mean of six sites by 0.1. Most hardly moved, and a few by 1 eV or more. Those starts moved HSE06's vertical levels by 0.4 eV, and formation energies in both HSE06 and r²SCAN by 0.2, apart from two sites in Si₃N₄. Where we compared them, HSE06's gaps of such cells lay from about 1.5 eV under measured ones (SiO₂ and AlN) to about 1 over (Nb₂O₅), so whether a level near an edge is in a real film's gap isn't settled.", "check_against_measurements": "In HSE06, eleven vertical levels in amorphous oxides were 0.9 eV from measured absorption, photoemission and detrapping energies (root mean square), which misses our bar of 0.6, though an absorption also has the attraction that these leave out. The error in a change was 1.2 eV, against 2.1 for predicting none. HSE06's thermodynamic levels in two silicate glasses failed against redox potentials in melts: under 80% of pairs were in order, and changes were worse than predicting none. A melt compensates each charge and these cells don't, and the errors follow the defect's charge, by about 1 eV for each unit.", "definitions": "A level is the Fermi level at which two relaxed charges are equal in energy, whatever barrier lies between them. A vertical level keeps the atoms of its first charge, and has no attraction between electron and hole. Each method's edges are its own highest filled and lowest empty levels of the same cell with nothing added. They can be tail states, and they and the film's own traps can lie on the miscoordinated atoms that a fast quench leaves. U is the level at which a charge gains an electron less that at which it loses one. It is given only at sites where every carrier is on or beside the defect, and the spin on the Ta changes in both steps with no bond between anions made or broken, so its mean needn't be the difference of the mean levels. A carrier counts as spread if under about half of it lies in a sphere of 15 atoms' volume. So small a cell can't hold a shallow, hydrogen-like state. A state with no unpaired electron is spin-restricted. Each method has its own state of each charge, which is the lowest that it found, except that one with a spread carrier has to be 0.7 eV lower to count, and one with a carrier trapped elsewhere 0.5 eV. Charges that weren't tried can be lower, as the film itself can trap further carriers. A bond is any contact within 0.45 Å of the covalent radii's sum that no third atom bridges at over 80°. Formation energies have the Fermi level at the method's own valence edge, and exchange atoms with bcc Ta and ω-Zr. They leave out what the glass itself gained, where undoing the defect shows a gain. If the Ta held all the change, its formal valence would be the charge plus 4. An atom's spin or share is that in its Voronoi cell.", "charges_tried": ["+1", "0", "−1"], "site": "5 of 6", "place_angstrom": [7.96, 0.06, 10.62], "bonds_of_the_Zr_that_was_there_in_r2scan": "O at 2.00, O at 2.04, O at 2.07, O at 2.12, O at 2.17, O at 2.17 Å", "the_host_cells_atoms_by_number_of_bonds_in_r2scan": {"O": {"2": 2, "3": 42, "4": 27, "5": 1}, "Zr": {"5": 1, "6": 13, "7": 16, "8": 6}}, "structure_before_relaxing_made_from_the_r2scan_host": {"lattice_angstrom": [[11.204, 0.225, 0.148], [0.222, 10.818, -0.21], [0.147, -0.21, 11.094]], "positions_angstrom": {"O1": [10.89, 10.2, 6.5], "O2": [0.36, 4.47, 8.98], "O3": [2.7, 1.7, 4.26], "O4": [1.97, 10.28, 7.81], "O5": [10.08, 2.82, 10.54], "O6": [5.48, 2.83, 4.78], "O7": [5.04, 0.45, 3.21], "O8": [6.17, 8.89, 4.09], "O9": [1.92, 9.09, 10.5], "O10": [4.14, 3.15, 9.76], "O11": [0.84, 1.11, 2.37], "O12": [7.77, 1.85, 2.73], "O13": [2.63, 1.55, 0.39], "O14": [1.19, 3.8, 0.32], "O15": [4.67, 7.08, 9.78], "O16": [3.24, 2.9, 6.46], "O17": [1.28, 7.68, 4.29], "O18": [2.52, 5.21, 7.84], "O19": [7.47, 0.06, 6.06], "O20": [2.7, 5.44, 1.47], "O21": [10.28, 1.81, 4.56], "O22": [6.87, 7.38, 0.7], "O23": [0.3, 4.13, 6.04], "O24": [10.19, 2.56, 7.76], "O25": [10.8, 9.93, 1.43], "O26": [4.38, 7.54, 1.71], "O27": [7.12, 6.85, 3.22], "O28": [11.03, 7.25, 10.78], "O29": [4.79, 0.23, 5.97], "O30": [9.69, 4.94, 4.52], "O31": [9.7, 10.87, 9.05], "O32": [9.7, 5.46, 0.85], "O33": [10.07, 2.91, 2.05], "O34": [9.14, 7.84, 1.9], "O35": [2.51, 10.11, 5.38], "O36": [2.15, 5.13, 4.26], "O37": [9.0, 8.88, 10.55], "O38": [9.23, 0.97, 0.76], "O39": [6.36, 2.26, 7.9], "O40": [8.51, 8.19, 6.68], "O41": [6.8, 10.05, 9.03], "O42": [8.43, 10.26, 3.4], "O43": [9.81, 7.74, 4.38], "O44": [4.18, 0.34, 8.48], "O45": [7.2, 5.64, 5.64], "O46": [0.42, 6.78, 6.59], "O47": [3.89, 7.79, 4.62], "O48": [4.35, 9.53, 10.66], "O49": [1.83, 1.82, 8.64], "O50": [10.95, 10.18, 3.94], "O51": [1.6, 7.66, 1.62], "O52": [2.91, 10.03, 2.82], "O53": [8.48, 4.42, 7.31], "O54": [7.82, 2.66, 5.45], "O55": [4.72, 5.53, 3.45], "O56": [4.66, 5.13, 5.95], "O57": [5.74, 7.42, 6.9], "O58": [7.32, 7.23, 9.29], "O59": [0.99, 1.46, 6.32], "O60": [2.79, 7.69, 7.61], "O61": [0.53, 0.34, 10.2], "O62": [7.14, 1.96, 10.75], "O63": [0.31, 8.46, 8.47], "O64": [6.81, 9.99, 0.74], "O65": [9.6, 6.25, 8.82], "O66": [7.54, 4.67, 2.09], "O67": [2.15, 6.25, 10.26], "O68": [5.98, 4.94, 8.21], "O69": [3.77, 3.03, 2.38], "O70": [11.19, 6.23, 2.79], "O71": [7.97, 4.44, 10.28], "O72": [5.27, 4.54, 0.44], "Zr73": [6.42, 3.89, 6.37], "Zr74": [3.07, 7.94, 0.08], "Zr75": [6.74, 1.24, 4.27], "Zr76": [5.82, 5.89, 1.76], "Zr77": [6.13, 8.51, 10.31], "Zr78": [9.62, 4.12, 9.04], "Zr79": [8.42, 3.24, 0.89], "Zr80": [3.2, 1.03, 2.34], "Zr81": [0.26, 2.06, 0.53], "Zr82": [11.11, 0.8, 8.26], "Zr83": [11.08, 8.49, 2.81], "Zr84": [0.84, 6.49, 8.65], "Zr85": [8.92, 6.85, 10.73], "Zr86": [10.99, 9.47, 10.43], "Zr87": [6.07, 3.49, 9.68], "Zr88": [9.68, 0.8, 2.75], "Zr89": [4.27, 6.28, 7.85], "Zr90": [3.67, 3.69, 4.51], "Zr91": [6.09, 0.3, 7.6], "Zr92": [0.67, 5.75, 0.69], "Zr93": [7.34, 8.83, 2.36], "Zr94": [0.93, 0.61, 4.47], "Zr95": [1.55, 3.49, 7.53], "Zr96": [9.26, 9.5, 5.44], "Zr97": [7.84, 6.55, 7.5], "Zr98": [3.29, 3.73, 0.51], "Zr99": [2.96, 0.88, 6.88], "Zr100": [2.69, -0.08, 9.9], "Zr101": [9.7, 3.31, 5.79], "Zr102": [1.42, 8.63, 6.53], "Zr103": [9.01, 5.92, 2.86], "Zr104": [5.75, 6.85, 4.9], "Zr105": [2.85, 6.77, 3.14], "Zr106": [4.32, 9.78, 4.24], "Zr107": [0.25, 5.83, 4.84], "Ta108": [7.96, 0.06, 10.62]}}, "gap_in_hse06_ev": 5.26, "gap_in_r2scan_ev": 4.09, "levels": [{"charges": "+1/0", "above_valence_edge_in_hse06_ev": 4.31, "below_conduction_edge_in_hse06_ev": 0.95, "above_valence_edge_in_r2scan_ev": 3.48}, {"charges": "0/−1", "above_valence_edge_in_hse06_ev": 4.71, "below_conduction_edge_in_hse06_ev": 0.55, "above_valence_edge_in_r2scan_ev": 3.86}], "vertical_levels": [{"from_charge": "+1", "to_charge": "0", "above_valence_edge_in_hse06_ev": 5.09, "below_conduction_edge_in_hse06_ev": 0.17}, {"from_charge": "0", "to_charge": "+1", "above_valence_edge_in_hse06_ev": 3.25, "below_conduction_edge_in_hse06_ev": 2.01}, {"from_charge": "−1", "to_charge": "0", "above_valence_edge_in_hse06_ev": 3.79, "below_conduction_edge_in_hse06_ev": 1.47}], "u_by_charge_in_hse06_ev": {"0": 0.41}, "states_in_hse06": [{"charge": "+1", "unpaired_electrons": 0, "lowest_of_the_charges_tried_at_fermi_levels": "below 4.31 eV", "formation_energy_in_r2scan_ev": -1.03, "correction_included_in_hse06_ev": 0.09, "bonds_of_the_added_Ta": "O at 1.89, O at 1.90, O at 1.97, O at 2.03, O at 2.07, O at 2.08 Å", "unpaired_electrons_tried_in_either_method": [0], "starts": {"HSE06": 1, "r²SCAN": 7}, "largest_force_ev_per_angstrom": 0.015, "relaxed_positions_of_atoms_that_moved_over_0.15_angstrom": {"O38": [9.04, 0.88, 0.78], "O62": [7.14, 1.77, 10.68], "O71": [7.93, 4.26, 10.28]}}, {"charge": "0", "unpaired_electrons": 1, "carriers": "on or beside the defect", "lowest_of_the_charges_tried_at_fermi_levels": "above 4.31 eV and below 4.71 eV", "formation_energy_in_r2scan_ev": 2.46, "bonds_of_the_added_Ta": "O at 1.94, O at 1.97, O at 2.01, O at 2.08, O at 2.10, O at 2.16 Å", "atoms_with_most_spin": [{"atom": "Ta108", "spin": 0.49}, {"atom": "Zr91", "spin": 0.12, "from_the_added_atom_angstrom": 3.4, "bonds": "O at 2.00, O at 2.02, O at 2.08, O at 2.12, O at 2.12 Å"}], "unpaired_electrons_tried_in_either_method": [1], "starts": {"HSE06": 1, "r²SCAN": 8}, "largest_force_ev_per_angstrom": 0.033, "relaxed_positions_of_atoms_that_moved_over_0.15_angstrom": {"O38": [8.99, 0.91, 0.77], "O60": [2.95, 7.77, 7.44], "O62": [7.07, 1.79, 10.72], "O71": [7.93, 4.26, 10.26], "Zr79": [8.34, 3.09, 0.86], "Ta108": [7.93, -0.01, 10.48]}}, {"charge": "−1", "unpaired_electrons": 0, "carriers": "on or beside the defect", "lowest_of_the_charges_tried_at_fermi_levels": "above 4.71 eV", "formation_energy_in_r2scan_ev": 6.32, "correction_included_in_hse06_ev": 0.07, "bonds_of_the_added_Ta": "O at 1.96, O at 2.02, O at 2.06, O at 2.07, O at 2.14, O at 2.23 Å", "other_minima": [{"uncorrected_energy_over_this_in_hse06_ev": 0.07, "unpaired_electrons": 2, "carriers": "some trapped elsewhere in the film"}], "unpaired_electrons_tried_in_either_method": [0, 2], "starts": {"HSE06": 2, "r²SCAN": 9}, "largest_force_ev_per_angstrom": 0.014, "relaxed_positions_of_atoms_that_moved_over_0.15_angstrom": {"O38": [9.01, 0.92, 0.75], "O41": [6.72, 9.79, 9.04], "O60": [2.95, 7.77, 7.45], "O62": [7.02, 1.78, 10.82], "O71": [7.92, 4.21, 10.25], "Zr79": [8.33, 3.06, 0.85], "Zr84": [0.69, 6.44, 8.64], "Zr91": [6.22, 0.28, 7.76], "Ta108": [7.88, 0.0, 10.39]}}]}